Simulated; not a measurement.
{"formula": "RuP4", "space_group": "P-1", "property": "relaxed structure and ground state", "method": {"name": "r²SCAN+D4", "program": "dft", "in_general": "The crystal is relaxed with density functional theory in a plane-wave PAW code, using r²SCAN+D4, with spin. That is r²SCAN, a meta-GGA functional, with the D4 correction for dispersion forces. DFT starts from a learned potential's guess (PET-MAD or PET-OMat) where that lies near the starting structure, and from the starting structure too where the guess goes far. A few collinear magnetic orders are tried wherever a moment survives, and the relaxation keeps the starting symmetry unless such an order lowers it. All this is at 0 K, for perfectly ordered crystals, without zero-point energy, spin–orbit coupling or a Hubbard U. D4 adds an attraction between pairs of atoms, whose strength goes by their elements, their numbers of neighbours and their estimated charges, and a term for triples. For many elements the pairs' strength can change abruptly with the number of neighbours, which put steps of up to 40 meV per atom in the energies of their measured crystals as we scaled the cells. Such steps turned up with Be, Na, Mg, K, Ca, Cr, Mn, Fe, Co, Ni, Rb, Sr, Tc, Ru, Pd, In, Sn, Cs, Ba, Eu, Re, Os, Tl and Pb, though seldom with some of them. Smaller ones, of up to about 7 meV per atom, also turned up with some of the other elements, most often Mo and W."}, "notes": ["The dispersion term of r²SCAN+D4 can change abruptly with an atom's number of neighbours. As we scaled measured crystals' cells, this put steps of up to 19 meV per atom in the energies of some with Ru. We didn't check this crystal or its elements' references for such a step. One could make its cell and energy wrong."], "values": {"volume_Å3_per_atom": 15.46, "density_g_per_cm3": 4.83, "formation_energy_eV_per_atom": -0.557, "band_gap_eV": 1.32, "least_direct_gap_eV": 1.51, "magnetic_order": "none"}, "structure": {"cell": {"a": 4.716, "b": 7.147, "c": 7.523, "alpha": 111.09, "beta": 90.37, "gamma": 100.52}, "sites": [["Ru", "1a", 0, 0, 0], ["Ru", "2i", 0.0587, 0.6266, 0.3289], ["P", "2i", 0.1782, 0.1616, 0.7848], ["P", "2i", 0.2057, 0.7041, 0.8759], ["P", "2i", 0.2731, 0.427, 0.4508], ["P", "2i", 0.3407, 0.9141, 0.5624], ["P", "2i", 0.3914, 0.1687, 0.2315], ["P", "2i", 0.4018, 0.6316, 0.0993]], "relaxed_in": "r²SCAN+D4", "starting_structure": "a measured one from the Crystallography Open Database", "before_relaxation": {"space_group": "P-1", "cell": {"a": 4.713, "b": 7.145, "c": 7.519, "alpha": 111.08, "beta": 90.35, "gamma": 100.48}, "sites": [["Ru", "1a", 0, 0, 0], ["Ru", "2i", 0.0583, 0.6206, 0.3286], ["P", "2i", 0.178, 0.1622, 0.7852], ["P", "2i", 0.2048, 0.7039, 0.8751], ["P", "2i", 0.2729, 0.4271, 0.4511], ["P", "2i", 0.3405, 0.9144, 0.563], ["P", "2i", 0.3914, 0.1679, 0.2315], ["P", "2i", 0.4021, 0.6317, 0.099]]}}, "measured": ["Measured at an unlisted temperature: a = 4.713 Å, b = 7.145 Å, c = 7.519 Å, α = 111.08°, β = 90.35° and γ = 100.48° (Braun and Jeitschko, Zeitschrift für anorganische und allgemeine Chemie 445, 157, 1978; COD 1534314). The relaxed volume is 0.1% larger. In the measured cell, the relaxed fractional coordinates put every atom within 0.05 Å of its measured place."], "notes_on_the_results": {"notes": ["Relaxed RuP₄: space group P-1, 15 atoms in the primitive cell, 15.46 Å³ per atom, 4.83 g/cm³", "Neighbours: Ru1 and Ru2 have 6 P at 2.31 to 2.41 Å [RuP₆ octahedron, angles 78 to 99°]. P1, P2 and P3 have 2 P at 2.15 to 2.24 Å and 2 Ru at 2.31 to 2.41 Å. P4, P5 and P6 have 3 P at 2.15 to 2.29 Å and 1 Ru at 2.33 to 2.38 Å. The shortest Ru–Ru distance is 3.64 Å.", "Formation energy: −0.557 eV per atom, from hcp Ru (space group P6_3/mmc) and black P (space group Cmce; measured enthalpies usually start from red P or else from white P, which lies higher).", "Magnetism: no moments survive from a start with parallel spins.", "Band gap (r²SCAN+D4): 1.32 eV, indirect, from a point near k = (−0.25, 0.38, 0.26) to a point near k = (−0.18, 0.09, 0.36). At their nearest, the two edges' k-points lie 0.26 Å⁻¹ apart. The least direct gap is 1.51 eV, at a point near k = (−0.23, 0.3, 0.22). Here k is in the reciprocal axes of the conventional cell."]}, "run_times": {"this_calculation": ["r²SCAN+D4 single point, 2 runs (15 atoms): 8 s (45 k-points, spin-polarised) and 8 s (180 k-points) on 16 vCPUs (Intel Xeon).", "r²SCAN+D4 relaxation (15 atoms, 45 k-points, 6 steps): 5 s on 16 vCPUs (AMD EPYC).", "r²SCAN+D4 single point with band energies, 3 runs (15 atoms, 45 k-points): from 6 s (bands at 60 k-points) to 11 s (bands at 98 k-points) on 16 vCPUs, summing to 26 s.", "Together these used 13 vCPU-minutes."]}}